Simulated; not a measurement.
{"material": "amorphous Ga₃₇In₃₂Sn₃₁ oxide", "nominal_atomic_percent": {"Ga": 13.94, "In": 12.05, "O": 62.34, "Sn": 11.68}, "how_its_cells_were_made": "The learned potential PET-MAD-S 1.6 cooled 6 melts of about 100 atoms (starting temperature 3600 to 4000 K) at 80 to 88 K/ps, with its pressure corrected to DFT's, to 45% of their starting temperature, and then to 300 K in a few ps. VASP, in r²SCAN+rVV10 without spin, then relaxed each glass's atoms and volume at 0 K. Springs kept the hot anions from pairing. So fast a quench leaves more disorder than a real glass has, and the composition may really crystallise or unmix.", "cell": "Number 5 of 6. One cell's values scatter about the glass's.", "atoms_in_the_cell": {"Ga": 14, "In": 12, "O": 63, "Sn": 12}, "structure": {"method": "A learned potential's quench, last relaxed in r²SCAN+rVV10 by our DFT code.", "cubic_cell_side_angstrom": 10.844, "positions_angstrom": {"Ga": [[10.34, 6.64, 4.63], [2.45, 4.11, 9.88], [1.81, 1.68, 8.08], [4.22, 1.59, 3.93], [3.87, 4.26, 1.62], [5.56, 5.81, 3.37], [5.85, 10.24, 5.64], [2.51, 10.12, 4.26], [6.46, 4.05, 8.27], [1.8, 2.17, 2.42], [10.7, 1.64, 10.5], [8.64, 0.83, 6.7], [4.65, 1.37, 8.98], [8.46, 4.69, 3.44]], "In": [[0.08, 9.23, 5.74], [0.25, 8.45, 2.18], [0.08, 3.28, 5.32], [6.55, 8.86, 9.06], [2.75, 6.68, 4.47], [2.06, 7.55, 10.28], [10.22, 9.68, 8.94], [7.35, 7.3, 5.04], [8.98, 6.96, 0.14], [7.61, 3.73, 0.82], [1.26, 6.31, 7.41], [4.57, 8.55, 2.08]], "O": [[9.36, 7.38, 6.19], [10.77, 4.62, 7.11], [2.02, 9.95, 6.09], [9.13, 5.22, 1.7], [8.68, 10.81, 2.94], [4.62, 2.84, 5.19], [0.78, 8.19, 8.49], [0.95, 7.31, 5.56], [1.87, 4.12, 0.89], [6.91, 7.14, 7.1], [3.77, 5.43, 3.06], [9.32, 1.9, 5.23], [9.69, 5.72, 9.38], [10.1, 10.54, 7.0], [5.21, 9.26, 7.12], [6.9, 1.84, 0.36], [1.26, 9.2, 0.54], [8.09, 4.57, 7.56], [1.1, 1.25, 0.98], [7.7, 10.51, 8.05], [0.32, 6.71, 0.64], [3.21, 9.33, 9.58], [5.84, 10.76, 9.86], [2.41, 5.13, 5.9], [6.92, 7.44, 0.06], [4.37, 10.68, 4.69], [3.09, 7.51, 7.11], [3.86, 7.17, 0.68], [9.41, 0.28, 10.26], [6.26, 9.77, 1.56], [8.93, 2.03, 8.14], [2.34, 1.08, 3.81], [4.15, 4.47, 10.64], [8.67, 8.16, 9.07], [7.0, 0.89, 5.68], [6.26, 7.49, 2.85], [9.37, 3.06, 10.57], [3.05, 8.48, 3.49], [9.21, 8.68, 1.26], [4.92, 6.75, 5.1], [5.91, 4.88, 1.67], [1.09, 0.41, 9.28], [9.81, 4.9, 4.61], [3.64, 2.58, 2.29], [3.47, 0.64, 7.78], [2.11, 5.75, 9.19], [0.66, 3.44, 3.15], [6.83, 4.78, 9.94], [7.05, 5.31, 4.37], [5.88, 1.37, 2.97], [0.62, 9.65, 3.8], [3.83, 1.43, 10.62], [6.19, 2.25, 8.5], [5.0, 4.75, 7.38], [3.71, 10.45, 1.58], [7.08, 9.28, 4.66], [8.14, 3.03, 2.79], [0.83, 6.47, 3.2], [1.67, 2.41, 6.39], [3.23, 3.01, 8.48], [0.78, 2.95, 9.3], [5.12, 7.21, 9.03], [9.04, 7.58, 3.65]], "Sn": [[9.79, 3.81, 8.66], [4.92, 6.76, 7.09], [5.43, 6.11, 10.73], [2.41, 10.74, 0.03], [0.39, 5.06, 1.84], [8.68, 6.53, 7.83], [5.39, 0.68, 1.08], [7.78, 1.4, 3.86], [3.45, 3.58, 6.5], [7.66, 1.05, 9.49], [7.79, 9.06, 2.64], [3.21, 9.48, 7.59]]}}, "density": {"method": "The volume that VASP's r²SCAN+rVV10 gave after the learned potential's quench.", "known_error": "It was 4% from the measured density (root mean square) in 45 oxide glasses and dense films.", "g_per_cm3": 6.23}, "thermal_conductivity": {"method": "Calculated by the harmonic theory of Allen and Feldman, in r²SCAN+rVV10 without spin, by our plane-wave PAW DFT code. That relaxed the cell's atoms again at its volume, to 0.003 eV/Å, and found its force constants by perturbation theory, at 500 eV and Γ. They were interpolated to 4×4×4 wavevectors, with the long-ranged forces of the Born charges. A mode's diffusivity sums its couplings to the others by the heat flux, and we gave that sum's delta function a Gaussian's standard deviation of 1.1 meV, which is four spacings of the lower half of the modes. The modes have Bose–Einstein statistics, and the structure is frozen at every temperature. Anharmonicity, the long free paths of sound waves, any electrons' heat and a film's interfaces are left out.", "known_error": "It usually reads low, and it failed its check on films. For about 55 bulk oxide glasses at room temperature, it gave a median 0.8 of the measured value, and 0.65 to 1.1 for eight in ten. About a quarter of those were measured as diffusivities, which we multiplied by our own heat capacities. For 19 oxide and nitride films the median was 0.8 too, but that range was 0.5 to 1.6, and it predicted the changes between one laboratory's films no better than assuming none. In–Zn and In–Ga–Zn oxides read 0.45 to 0.75, and no oxide of Hf or Zr could be checked. Other temperatures are nearly unchecked, and the cold values can be much lower still, as Si₃N₄'s was at 100 K.", "at_300_k_w_per_m_k": 0.784, "along_x_y_and_z_at_300_k_w_per_m_k": [0.792, 0.79, 0.772], "by_temperature_w_per_m_k": {"100 K": 0.424, "150 K": 0.566, "200 K": 0.665, "250 K": 0.735, "300 K": 0.784, "400 K": 0.845, "500 K": 0.879, "600 K": 0.899}}, "dielectric_response": {"method": "Perturbation theory in r²SCAN+rVV10 by our DFT code, on a shifted 2×2×2 mesh, with the ions' part from the harmonic modes at Γ. One soft mode can dominate that part in a cell.", "known_error": "These weren't themselves checked against measurements. In 356 oxide cells both constants were a median 2% above those of a method in VASP, whose static constant erred by about 25% against measured oxides. That one was 1.6 to 1.8 times too high for five of nine films with much La or Zr, and only 0.4 to 0.6 of the four highest measured constants, those of Nb₂O₅, SrTa₂O₆, LaLuO₃ and a bismuth borate.", "electronic_dielectric_constant": 4.07, "static_dielectric_constant": 14.0, "mean_born_charges_e": {"Ga": 3.02, "In": 3.34, "O": -2.06, "Sn": 3.95}}, "run_times": ["r²SCAN+rVV10 relaxation, perturbation theory with a field and Allen–Feldman sums in our DFT code (101 atoms): 661 s on 16 vCPUs (AMD EPYC)."]}